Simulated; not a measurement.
{"formula": "Ba5SrTe6", "space_group": "C2/m", "property": "Seebeck coefficient against doping and temperature", "of": {"carriers": "holes"}, "method": {"name": "Boltzmann equation at a constant relaxation time, on HSE06's bands with spin–orbit coupling, as our own script fitted them to its levels and r²SCAN's", "program": "The DFT code and BoltzTraP2 26.3.1", "known_error": "In our only tests with gaps over 1 eV in r²SCAN, on three oxides and TiCoSb, whose gaps reach 2.2 eV, it fell short of all 14 measured coefficients, typically by a third. Our checks add no k-points between the lines that a note describes, so a value can occasionally be off by several times what they show, above all where many bands cross near an edge, as in a supercell."}, "notes": ["Each mass is that of one parabolic band with as many holes and the same conductivity or Seebeck coefficient.", "The values without an axis are for grains of all orientations side by side. In so low a symmetry the axes are the conductivity's principal ones, which are found anew at each doping and temperature.", "While one sign of carrier conducts, the coefficient depends on how the relaxation time changes with energy, and not on its length. The second set of values has scattering in proportion to the density of states, which in doped crystals missed measurements by more, nearly always falling short, and sometimes had the wrong sign.", "The highest power factor is sought among the dopings of 10¹⁷ to 10²¹ per cm³ that give the coefficient the carriers' own sign, and leave the Fermi level within 0.5 eV of the gap.", "Doping only moves the Fermi level in the static crystal's bands, which is crude at 10²¹ per cm³. Phonon drag and polarons are left out, and whether the crystal can be so doped or so heated isn't calculated.", "The remaining notes are on the crystal's structure and ground state.", "The gap in r²SCAN+rVV10 is typically 20 to 30% too narrow, by our tests.", "With spin–orbit coupling a gap in r²SCAN+rVV10 is usually too narrow, so it needn't be nearer the real one than the gap without."], "values": {"net_doping_per_cm3": [1e+18, 1e+19, 1e+20, 1e+21], "seebeck_coefficient_microvolt_per_K": {"300 K": [471, 276, 109, 36], "600 K": [568, 371, 188, 72], "900 K": [632, 435, 246, 102]}, "seebeck_coefficient_with_scattering_by_density_of_states_microvolt_per_K": {"300 K": [422, 228, 65, 3], "600 K": [506, 310, 127, 11], "900 K": [560, 362, 172, 27]}, "seebeck_coefficient_by_axis_microvolt_per_K": {"best conducting": {"300 K": [470, 275, 108, 36], "600 K": [568, 371, 187, 74], "900 K": [634, 436, 247, 104]}, "second": {"300 K": [470, 275, 108, 36], "600 K": [568, 371, 188, 70], "900 K": [631, 434, 246, 103]}, "third": {"300 K": [472, 277, 109, 36], "600 K": [569, 372, 188, 72], "900 K": [633, 435, 244, 98]}}, "conductivity_over_relaxation_time_1e18_per_ohm_m_s": {"300 K": [0.054, 0.54, 5.0, 37], "600 K": [0.049, 0.48, 4.6, 35], "900 K": [0.043, 0.43, 4.2, 33]}, "conductivity_over_relaxation_time_by_axis_1e18_per_ohm_m_s": {"best conducting": {"300 K": [0.054, 0.54, 5.0, 37], "600 K": [0.049, 0.49, 4.6, 35], "900 K": [0.044, 0.43, 4.2, 33]}, "second": {"300 K": [0.054, 0.54, 5.0, 37], "600 K": [0.049, 0.48, 4.6, 35], "900 K": [0.043, 0.43, 4.2, 33]}, "third": {"300 K": [0.053, 0.53, 5.0, 36], "600 K": [0.048, 0.48, 4.6, 35], "900 K": [0.043, 0.43, 4.2, 32]}}, "undoped_seebeck_coefficient_microvolt_per_K": {"900 K": -311}, "undoped_seebeck_coefficient_with_scattering_by_density_of_states_microvolt_per_K": {"900 K": -332}, "undoped_seebeck_coefficient_by_axis_microvolt_per_K": {"best conducting": {"900 K": -328}, "second": {"900 K": -317}, "third": {"900 K": -288}}, "undoped_conductivity_over_relaxation_time_1e18_per_ohm_m_s": {"900 K": 3.1e-05}, "undoped_conductivity_over_relaxation_time_by_axis_1e18_per_ohm_m_s": {"best conducting": {"900 K": 3.2e-05}, "second": {"900 K": 3.2e-05}, "third": {"900 K": 3.1e-05}}, "undoped_carriers_of_each_sign_per_cm3": {"900 K": 270000000000000.0}, "fermi_level_below_the_valence_band_top_eV": {"300 K": [-0.08, -0.01, 0.08, 0.33], "600 K": [-0.21, -0.09, 0.05, 0.31], "900 K": [-0.37, -0.19, 0.0, 0.29]}, "conductivity_mass_in_electron_masses": {"300 K": [0.52, 0.53, 0.56, 0.77], "600 K": [0.58, 0.58, 0.61, 0.8], "900 K": [0.65, 0.65, 0.68, 0.86]}, "seebeck_mass_in_electron_masses": {"300 K": [0.84, 0.84, 0.86, 1.2], "600 K": [0.89, 0.89, 0.93, 1.2], "900 K": [0.98, 0.98, 1.0, 1.2]}, "highest_power_factor_over_relaxation_time_1e10_W_per_m_K2_s": {"300 K": 6.0, "600 K": null, "900 K": 35}, "doping_at_that_power_factor_per_cm3": {"300 K": 6e+19, "600 K": null, "900 K": 7e+20}, "seebeck_coefficient_at_that_power_factor_microvolt_per_K": {"300 K": 136, "600 K": null, "900 K": 123}, "gap_of_these_bands_eV": 2.02}, "structure": {"cell": {"a": 8.526, "b": 14.764, "c": 8.524, "beta": 109.49}, "sites": [["Ba", "2a", 0, 0, 0], ["Ba", "4g", 0, 0.3319, 0], ["Ba", "4h", 0, 0.1662, 0.5], ["Sr", "2d", 0, 0.5, 0.5], ["Te", "4i", 0.2563, 0, 0.7464], ["Te", "8j", 0.2447, 0.337, 0.7453]], "relaxed_in": "r²SCAN+rVV10", "starting_structure": "a calculated one from the Alexandria database"}, "ground_state": {"method": "r²SCAN+rVV10", "program": "dft", "energy_above_hull_meV_per_atom": 6, "magnetic_order": "none"}, "notes_on_the_results": {"notes": ["The bands are r²SCAN's, corrected by a fit to HSE06's own levels at 35 k-points. Near the edges the fit misses a point that is left out of it by about 2 meV, on average.", "The bands have a gap of 2.02 eV, against a gap of 1.71 eV in r²SCAN with spin–orbit coupling.", "Within 0.3 eV of their top, the valence bands have maxima at Γ (one valley, shared by 2 bands).", "The sums count the calculated bands' states within 1.2 eV of the band edges, with BoltzTraP2's limit on the Fermi function's argument (fd._FD_XMAX) set to 60. For the second set, our script finds the mean squared velocity at each energy in bins of 0.005 meV, on up to eight randomly shifted k-meshes.", "BoltzTraP2 interpolated the bands from 1,107 k-points that symmetry leaves distinct, and misses further points near the edges by about 1 meV. The crystal's lattice planes lie up to 8.0 Å apart, so each k-point near a band edge was put on a line of 16 across the zone, at right angles to those planes. As a check, the sums were repeated with lines of half as many, and with a Fourier series that is smoother from one line to the next, each time with other random shifts. That changes the given tables of Seebeck coefficients and conductivities by 3% or less, with a coefficient's size taken as at least 86 μV/K and at most 500. Any that it changes by over 5%, or doesn't give, is null, as is an axis's coefficient wherever its conductivity is. So is any mass or power factor that rests on one, or itself changes by over 10%, or whose best doping isn't settled.", "The undoped values hang on the gap, and the coefficient above all on the assumption that electrons and holes have the same relaxation time. At 900 K they hold only for a perfect crystal, since a real one's defects can outnumber so few carriers. At 300 and 600 K so few carriers cross the gap that they aren't given."]}, "run_times": {"this_property": ["r²SCAN single point (12 atoms, 3×3×3 k-mesh): 14 s on 4 vCPUs (AMD EPYC).", "r²SCAN single point (12 atoms, 100 k-points): 14 s on 16 vCPUs (AMD EPYC).", "r²SCAN single point with band energies, 3 runs (12 atoms, 3×3×3 k-mesh): from 15 s (bands at 47 k-points) to 17 s (bands at 51 k-points) on 16 vCPUs (AMD EPYC), summing to 49 s.", "r²SCAN+SOC single point with band energies, 7 runs (12 atoms, 3×3×3 k-mesh): from 17 s (bands at 5 k-points) to 2.4 min (bands at 94 k-points) on 16 vCPUs (Intel Xeon), summing to 8.5 min.", "Gaussian-process model of a hybrid's correction to the bands, 3 runs: 2 to 3 s each on 4 vCPUs (Intel Xeon), summing to 7 s.", "HSE06+SOC single point with band energies, 2 runs (12 atoms, 8 k-points, light settings): 2.4 min (bands at 12 k-points) and 4.2 min (bands at 18 k-points) on 32 vCPUs (Intel Xeon).", "r²SCAN+SOC single point with band energies, 8 runs (12 atoms, 3×3×3 k-mesh): from 70 s to 2.9 min (both of those: bands at 89 k-points) on 16 vCPUs (Intel Xeon), summing to 16 min.", "BoltzTraP2, band interpolation and Boltzmann transport, 3 runs (12 atoms, 14 bands): from 24 s (1,107 irreducible k-points) to 26 s (979 irreducible k-points) on 4 vCPUs (AMD EPYC), summing to 74 s.", "BoltzTraP2, band interpolation and search for valleys (12 atoms, 14 bands, 404 irreducible k-points): 7 s on 4 vCPUs (AMD EPYC).", "Together these used 11 vCPU-hours."]}}